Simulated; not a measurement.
{"material": "amorphous Al₅₀Ca₃₄B₁₆ oxynitride with 38% N", "nominal_atomic_percent": {"Al": 23.61, "B": 7.56, "Ca": 16.06, "N": 20.06, "O": 32.72}, "how_its_cells_were_made": "The learned potential PET-MAD-S 1.6 cooled 6 melts of about 100 atoms (starting temperature 3600 to 3900 K) at 99 to 110 K/ps, with its pressure corrected to DFT's, to 45% of their starting temperature, and then to 300 K in a few ps. VASP, in r²SCAN+rVV10 without spin, then relaxed each glass's atoms and volume at 0 K. Springs kept the hot anions from pairing. So fast a quench leaves more disorder than a real glass has, and the composition may really crystallise or unmix.", "caution": "Some of these results are doubtful; see the notes after them.", "cell": "Number 3 of 6. One cell's values scatter about the glass's.", "atoms_in_the_cell": {"Al": 24, "B": 8, "Ca": 16, "N": 20, "O": 34}, "structure": {"method": "A learned potential's quench, last relaxed in r²SCAN+rVV10 by our DFT code.", "cubic_cell_side_angstrom": 10.874, "positions_angstrom": {"Al": [[10.48, 0.27, 0.58], [9.7, 5.91, 9.64], [0.94, 6.16, 7.19], [5.35, 3.92, 7.6], [4.06, 2.76, 3.03], [8.8, 6.37, 4.09], [4.79, 9.32, 6.48], [8.85, 9.63, 4.67], [3.17, 5.1, 9.4], [2.68, 0.05, 10.42], [1.82, 9.45, 7.76], [0.55, 1.25, 8.93], [6.66, 2.31, 1.31], [6.55, 4.72, 10.11], [4.67, 0.01, 2.06], [7.38, 10.73, 7.58], [9.07, 8.18, 1.12], [7.63, 10.24, 1.76], [3.95, 8.2, 9.35], [5.57, 5.15, 4.69], [2.9, 8.42, 2.72], [8.3, 3.67, 4.18], [5.82, 10.48, 10.22], [4.5, 0.83, 7.69]], "B": [[2.46, 0.34, 5.92], [4.96, 6.67, 7.12], [4.28, 7.52, 4.5], [1.02, 3.77, 8.09], [8.56, 8.4, 6.56], [7.78, 2.48, 6.76], [9.31, 2.14, 2.19], [0.05, 5.04, 4.78]], "Ca": [[2.53, 5.41, 3.49], [8.94, 2.93, 9.34], [8.48, 5.02, 1.39], [10.22, 0.98, 6.12], [6.48, 0.85, 4.67], [2.63, 3.31, 5.91], [4.07, 2.52, 10.57], [7.05, 7.7, 9.82], [1.3, 7.97, 0.23], [1.03, 3.34, 0.78], [6.45, 7.98, 3.0], [1.34, 0.56, 3.12], [4.32, 5.8, 0.95], [8.17, 5.67, 6.96], [0.67, 8.42, 4.8], [9.6, 9.45, 8.94]], "N": [[5.23, 5.51, 6.51], [9.81, 7.55, 10.47], [1.76, 1.27, 5.35], [0.2, 2.75, 7.91], [3.13, 10.28, 6.68], [4.4, 0.5, 9.45], [7.32, 5.25, 4.25], [4.95, 4.52, 9.26], [9.01, 7.74, 5.29], [8.64, 9.85, 6.57], [1.12, 5.5, 5.42], [9.87, 4.74, 4.03], [4.7, 7.86, 7.69], [1.96, 4.76, 8.03], [8.12, 2.73, 2.5], [6.28, 0.46, 1.05], [8.21, 2.39, 5.44], [7.5, 10.02, 3.54], [10.47, 1.65, 1.82], [5.79, 10.81, 6.74]], "O": [[1.04, 10.26, 0.16], [2.38, 3.21, 2.78], [6.51, 5.88, 0.56], [4.41, 3.87, 4.39], [7.19, 3.18, 10.75], [9.03, 7.05, 2.48], [1.91, 1.64, 9.94], [1.23, 7.91, 7.16], [9.98, 0.96, 9.92], [2.57, 9.3, 9.35], [8.13, 7.75, 7.7], [5.15, 3.18, 1.7], [9.35, 9.98, 1.2], [1.42, 9.24, 2.8], [10.12, 4.53, 10.71], [10.44, 10.34, 4.48], [10.28, 5.83, 7.96], [5.16, 8.82, 10.4], [4.59, 1.12, 3.45], [5.2, 8.3, 5.09], [7.35, 8.6, 1.05], [2.78, 4.35, 0.05], [2.6, 6.93, 1.85], [4.35, 2.52, 7.16], [8.11, 1.49, 7.7], [4.45, 9.18, 2.49], [7.08, 3.56, 7.34], [0.54, 10.64, 7.95], [3.15, 6.77, 9.92], [2.94, 7.76, 4.46], [7.31, 10.13, 9.26], [4.73, 6.44, 3.73], [3.29, 0.54, 1.15], [7.97, 5.39, 9.26]]}}, "density": {"method": "The volume that VASP's r²SCAN+rVV10 gave after the learned potential's quench.", "known_error": "It was 4% from the measured density (root mean square) in 45 oxide glasses and dense films.", "g_per_cm3": 2.84}, "thermal_conductivity": {"method": "Calculated by the harmonic theory of Allen and Feldman, in r²SCAN+rVV10 without spin, by our plane-wave PAW DFT code. That relaxed the cell's atoms again at its volume, to 0.003 eV/Å, and found its force constants by perturbation theory, at 500 eV and Γ. They were interpolated to 4×4×4 wavevectors, with the long-ranged forces of the Born charges. A mode's diffusivity sums its couplings to the others by the heat flux, and we gave that sum's delta function a Gaussian's standard deviation of 1.3 meV, which is four spacings of the lower half of the modes. The modes have Bose–Einstein statistics, and the structure is frozen at every temperature. Anharmonicity, the long free paths of sound waves, any electrons' heat and a film's interfaces are left out.", "known_error": "It usually reads low, and it failed its check on films. For about 55 bulk oxide glasses at room temperature, it gave a median 0.8 of the measured value, and 0.65 to 1.1 for eight in ten. About a quarter of those were measured as diffusivities, which we multiplied by our own heat capacities. For 19 oxide and nitride films the median was 0.8 too, but that range was 0.5 to 1.6, and it predicted the changes between one laboratory's films no better than assuming none. In–Zn and In–Ga–Zn oxides read 0.45 to 0.75, and no oxide of Hf or Zr could be checked. Other temperatures are nearly unchecked, and the cold values can be much lower still, as Si₃N₄'s was at 100 K.", "at_300_k_w_per_m_k": 1.02, "along_x_y_and_z_at_300_k_w_per_m_k": [0.941, 1.15, 0.973], "by_temperature_w_per_m_k": {"100 K": 0.505, "150 K": 0.717, "200 K": 0.859, "250 K": 0.955, "300 K": 1.02, "400 K": 1.1, "500 K": 1.15, "600 K": 1.18}}, "dielectric_response": {"method": "Perturbation theory in r²SCAN+rVV10 by our DFT code, on a shifted 2×2×2 mesh, with the ions' part from the harmonic modes at Γ. One soft mode can dominate that part in a cell.", "known_error": "These weren't themselves checked against measurements. In 356 oxide cells both constants were a median 2% above those of a method in VASP, whose static constant erred by about 25% against measured oxides. That one was 1.6 to 1.8 times too high for five of nine films with much La or Zr, and only 0.4 to 0.6 of the four highest measured constants, those of Nb₂O₅, SrTa₂O₆, LaLuO₃ and a bismuth borate.", "electronic_dielectric_constant": 3.3, "static_dielectric_constant": 11.2, "mean_born_charges_e": {"Al": 2.54, "B": 1.57, "Ca": 2.37, "N": -2.2, "O": -1.98}}, "notes_on_the_results": {"caution": ["In this cell, as last relaxed in r²SCAN+rVV10 by our DFT code, boron has only two neighbours within 2 Å at 5 of 8 sites. The learned potential's fast quench often leaves such atoms, which a real glass needn't have. In r²SCAN+rVV10, cells with them typically have a harmonic mode at 1,800 to 2,100 cm⁻¹, which cells without them lack."]}, "run_times": ["r²SCAN+rVV10 relaxation, perturbation theory with a field and Allen–Feldman sums in our DFT code (102 atoms): 412 s on 16 vCPUs (AMD EPYC)."]}